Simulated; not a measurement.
{"formula": "IrZnGe2", "space_group": "Cmcm", "property": "orbital make-up of the electronic states", "method": {"name": "r²SCAN, with Löwdin's projections of the states", "program": "our DFT code", "known_error": "In our tests on 61 crystals, our DFT code and VASP agreed within 0.05 eV on a centre and 1 point on a share nine times in ten, but another choice of orbitals often changes a share by 10 to 60% of itself, and typically moves a centre by 0.1 eV, or by 0.3 for an early metal's d and 0.7 for a metal's p."}, "notes": ["Our DFT code projects the states on free atoms' orbitals, made orthogonal by Löwdin's method, and our own script averages over energy, so counts and shares are approximate.", "A shell's centre is the mean energy of the middle 80% of its filled states, over all its element's atoms, and its marks are the means around their 10% and 90% points. Its count includes its share of the bonds, so a formally empty shell has one too.", "In our tests against measurement (in arXiv:1505.05245 and arXiv:2007.11150), r²SCAN put the d states of Zn and Cd 1.6 to 3.2 eV too high.", "Energies are from the Fermi level, and states are counted down to −12 eV, or −17 for Zn 3d, Ge 4s and Ge 4p. A shell may have gaps between its marks, so its centre is a mean and needn't be a level. Weight in a distant band can pull a mark far out, and the centre too.", "Densities of states are of both spins, and are converged to about 5%, except beside narrow peaks and in dips. Those at the Fermi level are averaged over about 0.1 eV, so beside a steep edge they take in its tail.", "The rest of the states lies in shells that aren't named, such as most elements' outer s, or in no orbital, as between the atoms. Most metals' empty p shells aren't projected on, so their neighbours' counts and shares take in part of that weight.", "These states are calculated without spin–orbit coupling, which would split Ir 5d."], "values": {"filled_shells": {"Ir 5d": {"electrons_per_atom": 8.2, "centre_eV": -3.51, "lower_mark_eV": -6.3, "upper_mark_eV": -1.6}, "Zn 3d": {"electrons_per_atom": 10.0, "centre_eV": -7.51, "lower_mark_eV": -7.8, "upper_mark_eV": -6.9}, "Ge 4s": {"electrons_per_atom": 1.5, "centre_eV": -9.14, "lower_mark_eV": -12.1, "upper_mark_eV": -3.4}, "Ge 4p": {"electrons_per_atom": 2.9, "centre_eV": -4.41, "lower_mark_eV": -9.3, "upper_mark_eV": -1.0}}, "states_at_the_fermi_level_per_eV_per_atom": 0.31, "mean_states_per_eV_per_atom_in_ranges_from_the_fermi_level": {"−1.5 to 0 eV": 0.33, "−0.3 to 0 eV": 0.29, "0 to 0.3 eV": 0.31, "0 to 1.5 eV": 0.24}, "shares_at_the_fermi_level_percent": {"Ge 4p": 41, "Ir 5d": 29, "Ge 4s": 7, "Zn 3d": 1, "the rest": 22}, "states_at_the_fermi_level_per_eV_per_atom_of_its_element": {"Ir 5d": 0.36, "Zn 3d": 0.011, "Ge 4s": 0.043, "Ge 4p": 0.26}}, "structure": {"cell": {"a": 3.759, "b": 8.916, "c": 7.646}, "sites": [["Ir", "4c", 0, 0.2133, 0.25], ["Zn", "4c", 0, 0.9271, 0.25], ["Ge", "8f", 0, 0.362, 0.5407]], "relaxed_in": "r²SCAN", "starting_structure": "a calculated one from the Alexandria database"}, "ground_state": {"method": "r²SCAN", "program": "our DFT code", "energy_above_hull_meV_per_atom": 45, "magnetic_order": "none"}, "notes_on_the_results": {"notes": ["Within 1.5 eV of the Fermi level the density of states, per eV and atom and averaged over about 0.1 eV, is highest (0.45) at the lower end of that range. Within 1.5 eV of the Fermi level it is lowest (0.19) at +1.15 eV."]}, "run_times": {"this_property": ["Our DFT code, r²SCAN single point with density of states (8 atoms, 500 k-points, 3,249-point k-mesh for the density of states): 28 s on 16 vCPUs (AMD EPYC)."]}}